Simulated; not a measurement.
{"formula": "Sm2Tc2O7", "space_group": "Fd-3m", "property": "magnetic ordering temperature, exchange couplings and magnons", "method": {"name": "r²SCAN linear response, with a classical Monte Carlo", "program": "Our DFT code and UppASD 6.0.2"}, "notes": ["These values belong to the calculated collinear order, which may well not be the real one, and another order would have others.", "The spins are turned slightly, with all the electrons free to relax, and the energy is mapped on E = −Σ J e·e over pairs of unit vectors, so a positive J favours parallel spins.", "The model leaves out anisotropy, which can hold a collinear order against a small gain.", "The Curie–Weiss temperature is much rougher than an ordering temperature, and can have the wrong sign where couplings compete.", "A coupling's neighbours are the number of such pairs that an atom of its first site has, on average.", "With the same couplings, quantum spins S would have mean-field and Curie–Weiss temperatures (S + 1)/S times as large as these classical ones.", "An element's sites are numbered as they come in the structure.", "The remaining notes are on the crystal's structure and ground state.", "Sm is calculated as trivalent, with its 4f electrons held in the core, so their moment and levels are left out. Its PAW file is pslibrary's, regenerated with an added f projector that was set by agreement with VASP.", "Sm's empty 4f level may really lie below the conduction band, and narrow the gap.", "r²SCAN can choose the wrong magnetic order, or give one to a crystal that really has none."], "caution": "Some of these results are doubtful; see the notes after them.", "values": {"neel_temperature_without_4f_moments_K": null, "mean_field_temperature_without_4f_moments_K": null, "curie_weiss_temperature_without_4f_moments_K": -251, "model_keeps_the_order": false, "magnon_bandwidth_meV": null, "mean_spins_with_what_they_induce_μB": {"Tc": 2.83}, "chief_couplings": [{"pair": "Tc–Tc", "distance_Å": 3.66, "neighbours": 2, "spins": "opposed", "J_meV": -15.4}, {"pair": "Tc–Tc", "distance_Å": 3.66, "neighbours": 4, "spins": "half opposed", "J_meV": -6.3}, {"pair": "Tc–Tc", "distance_Å": 6.34, "neighbours": 12, "spins": "33% opposed", "J_meV": {"from": -0.6, "to": -0.2}}, {"pair": "Tc–Tc", "distance_Å": 7.32, "neighbours": 6, "spins": "67% opposed", "J_meV": -0.8}, {"pair": "Tc–Tc", "distance_Å": 7.32, "neighbours": 4, "spins": "opposed", "J_meV": 0.4}, {"pair": "Tc–Tc", "distance_Å": 7.32, "neighbours": 2, "spins": "parallel", "J_meV": -0.1}]}, "structure": {"origin_choice": 2, "cell": {"a": 10.357}, "sites": [["Sm", "16c", 0, 0, 0], ["Tc", "16d", 0.5, 0.5, 0.5], ["O", "8a", 0.125, 0.125, 0.125], ["O", "48f", 0.4174, 0.125, 0.125]], "relaxed_in": "r²SCAN", "starting_structure": "a calculated one from the Materials Project"}, "ground_state": {"method": "r²SCAN", "program": "our DFT code", "energy_above_hull_meV_per_atom": 0, "magnetic_order_without_4f_moments": "antiferromagnetic"}, "notes_on_the_results": {"notes": ["In this calculation it is an insulator. The moment on O2 (0.14 μB) counts as induced, and not as a spin. Induced moments are by Hirshfeld's partitioning. The 4f spins of Sm are left out, since those electrons are held in the core. So these results are for the other spins alone. In the real crystal the 4f spins couple to those, which can change the order, its temperature and its magnons, most where the other spins' own couplings are weak.", "All of one atom's couplings add up to: Tc +31.9 meV. In such a sum each counts as positive where it favours this order. The model fades them out between 7 and 14 Å, and each sum is of the faded ones, though the chief couplings are given whole. Pairs that the crystal's symmetry relates have different couplings in this order, which no Heisenberg model on a rigid lattice would give. The couplings are therefore averaged for all but the magnons, and then add up to: Tc +18.5 meV. In the model, parallel spins lie 42 meV per spin above this order, with the structure held.", "Cooled in UppASD, the model ends in a spiral or canted state, 1.1 meV per spin below this order. That gain is 10.7% of the cooled state's energy. In that state the Tc–Tc pairs at 3.66 Å that are opposed in this order have a mean cosine of −0.50, and the Tc–Tc pairs at 3.66 Å that are parallel in this order have a mean cosine of 0.00.", "In a classical Monte Carlo (UppASD) the cooled state orders at 11 K, against 80 K in mean field. Since that state isn't the collinear order that was calculated, neither of its temperatures is given as a value. Couplings from small turns may not hold so far from the calculated order, so they suggest only that turning some spins would lower it. In one direction its order has next to no stiffness, since its layers or chains are hardly coupled or since couplings cancel, and a lone layer or chain of such spins never quite orders. So the Monte Carlo's figure is only an estimate: the temperature at which the order spreads across the finite sample that was simulated, or across one of its layers. Whether and where the real crystal orders would depend on its anisotropy and on quantum fluctuations, which are left out.", "The response is on a k-mesh of 32 points, with a smearing of 0.05 eV.", "The remaining notes are on the crystal's structure and ground state.", "In its magnetic order, a distortion shifts atoms by up to 0.02 Å, which is averaged out in the structure that is given.", "Without a U, the gap in r²SCAN of a compound with moments on an open d shell can be several times too narrow."]}, "run_times": {"this_property": ["Our DFT code, r²SCAN single point (44 atoms, 36 k-points, spin-polarised, light settings): 19 s on 16 vCPUs (AMD EPYC).", "Our DFT code, r²SCAN single point with exchange couplings (44 atoms, 32 k-points, spin-polarised): 16 min on 16 vCPUs (Intel Xeon).", "UppASD, classical Heisenberg Monte Carlo temperature scan with the model's ground state and spin waves (8 spins and 648 couplings per cell, supercells of some thousands of spins): 7.4 min on 2 vCPUs (AMD EPYC).", "Together these used 4.6 vCPU-hours."]}}